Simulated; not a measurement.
{"formula": "CuAlCl5", "space_group": "C2/c", "property": "relaxed structure and formation energy", "method": {"name": "r²SCAN+rVV10", "program": "dft"}, "notes": ["A learned potential took the relaxation's first steps, and DFT finished it. No distortion of lower symmetry was looked for, except any that an order of spins or orbitals brings, so the crystal may be unstable against one.", "The hull is built from a list of measured and predicted phases of these elements, in the same method. Most of those were relaxed by a learned potential and then loosely by DFT, which in a few left the potential's cell as it was.", "In our tests the cohesive energies of 22 transition metals missed by 0.4 eV per atom on average, and a compound carries its elements' errors in proportion.", "A label such as Cl1 counts that element's sites, in the structure's order.", "The formation energy is relative to fcc Cu, fcc Al and Cl₂ molecules.", "Our list of phases has no other structure of this formula, so none was compared.", "Its gap is called direct or indirect in the zone of the magnetic cell, which is twice as large as the crystal's primitive cell and folds its bands.", "Without a U, the gap in r²SCAN+rVV10 of a compound with moments on an open d shell can be several times too narrow.", "r²SCAN+rVV10 can choose the wrong magnetic order, or give one to a crystal that really has none."], "values": {"formation_energy_eV_per_atom": -1.316, "energy_above_hull_meV_per_atom": 89, "cohesive_energy_eV_per_atom": 3.38, "band_gap_eV": 0.94, "gap_is_direct": false, "least_direct_gap_eV": 0.98, "density_g_per_cm3": 2.61, "volume_Å3_per_atom": 24.33, "magnetic_order": "antiferromagnetic", "kind_of_order_is_decided_in_this_method": true, "net_moment_μB_per_formula_unit": 0.0, "dimensions_of_bonding": 3, "is_polar": false, "nearest_neighbours_Å": {"Al–Cl": 2.11, "Cu–Cl": 2.3}, "neighbours": {"Cu": "6 Cl (2 at 2.30, 2 at 2.31 and 2 at 2.79 Å) [CuCl₆ octahedron, uneven bonds, angles 81 to 99°]", "Al": "4 Cl (2 at 2.11 and 2 at 2.19 Å) [AlCl₄ tetrahedron, angles 93 to 114°]", "Cl1": "2 Cu at 2.30 Å (144° apart)", "Cl2": "1 Al at 2.11 Å and 1 Cu at 2.79 Å (Al–Cl–Cu 131°)", "Cl3": "1 Al at 2.19 Å and 1 Cu at 2.31 Å (Al–Cl–Cu 127°)"}, "lowest_mixture_of_other_formulas": [{"formula": "AlCl3", "space_group": "C2/m", "share_of_atoms": 0.571, "formation_energy_eV_per_atom": -1.856, "structure_is_from": "the Materials Project"}, {"formula": "CuCl2", "space_group": "C2/m", "share_of_atoms": 0.429, "formation_energy_eV_per_atom": -0.804, "structure_is_from": "the Materials Project"}], "energy_above_that_mixture_meV_per_atom": 89}, "structure": {"cell": {"a": 8.866, "b": 10.078, "c": 8.743, "beta": 119.27}, "sites": [["Cu", "4a", 0, 0, 0], ["Al", "4e", 0, 0.3873, 0.25], ["Cl", "4e", 0, 0.9303, 0.25], ["Cl", "8f", 0.0205, 0.2735, 0.4623], ["Cl", "8f", 0.2052, 0.4629, 0.8435]], "relaxed_in": "r²SCAN+rVV10", "before_relaxation": {"source": "a calculated one from the Alexandria database", "space_group": "C2/c", "cell": {"a": 8.876, "b": 11.029, "c": 8.773, "beta": 119.32}, "sites": [["Cu", "4a", 0, 0, 0], ["Al", "4e", 0, 0.3776, 0.25], ["Cl", "4e", 0, 0.9362, 0.25], ["Cl", "8f", 0.0076, 0.274, 0.4569], ["Cl", "8f", 0.2024, 0.4789, 0.8464]]}}, "notes_on_the_results": {"notes": ["Through its 6 Cl, Cu shares corners with 2 Cu (Cu–Cl–Cu 144°) and 4 Al. Through its 4 Cl, Al shares corners with 4 Cu.", "The crystal's strongest bonds, judged by their lengths, formed layers before its relaxation, and now form a three-dimensional network. A bond that joins them, Cu–Cl, has shortened from 3.05 to 2.79 Å."], "on_the_method": {"known_error": "On compounds with a large volume per atom in our tests, it missed measured formation enthalpies by 0.06 eV per atom and volumes by 1.7% on average. Its competing phases and elements may have used any of our builds. Put on one zero, their energies agreed within 0.13 meV per atom in nine of ten, but about one magnetic run in fifty ended in another state."}}, "run_times": {"relaxation_and_ground_state": ["The learned potential PET-MAD, first guess at the structure, which DFT may not use (14 atoms): 12 s on 4 vCPUs (Intel Xeon).", "r²SCAN+rVV10 single point, 3 runs (14 atoms): from 5 s (36 k-points, light settings) to 9 s (32 k-points, spin-polarised) on 4 vCPUs (AMD EPYC), summing to 22 s.", "r²SCAN+rVV10 single point, 15 runs (spin-polarised): from 4 s (14 atoms, 36 k-points, light settings) to 9 s (28 atoms, 32 k-points, light settings) on 16 vCPUs (AMD EPYC), summing to 90 s.", "r²SCAN+rVV10 relaxation, 4 runs (spin-polarised): from 16 s (28 atoms, 60 k-points, 2 steps) to 21 s (14 atoms, 128 k-points, 8 steps) on 16 vCPUs (AMD EPYC), summing to 74 s.", "r²SCAN+rVV10 single point with band energies, 3 runs (28 atoms, 60 k-points, spin-polarised): from 18 s (bands at 30 k-points) to 37 s (bands at 85 k-points) on 16 vCPUs (AMD EPYC), summing to 74 s.", "Together these used 66 vCPU-minutes."]}}